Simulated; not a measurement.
{"formula": "Sr2MnZrO6", "space_group": "Fm-3m", "property": "dielectric response", "method": {"name": "PBEsol+U (U = 3.9 eV on Mn) perturbation theory, at 0 K, in its magnetic order and averaged over that order's domains", "program": "dft", "known_error": "In our tests of PBEsol on magnetic insulators, nearly all with a U, the electronic permittivity was typically 17% above the measured one (17 crystals, whose mean errors ran from 5 to 40%), and the static one typically 15% off, mostly too high, and at worst by about 43% (19, many measured at room temperature)."}, "notes": ["The indices and the reflectance, at normal incidence, hold well below the gap and above the vibrations, and the polarisability is by Clausius and Mossotti's relation.", "Tensors have x along a and y in the plane of a and b, and a Born tensor is that of the atom at its site's listed position, with a row for each direction of the field.", "The listed frequencies are harmonic, at Γ and transverse, with each degenerate set given once, and a negative one is imaginary. Stability away from Γ wasn't calculated.", "The remaining notes are on the crystal's structure and ground state.", "In our tests on oxides, the gap in r²SCAN with a U missed measured ones by 0.5 eV on average, and was about as often too wide as too narrow.", "r²SCAN+U can choose the wrong magnetic order, or give one to a crystal that really has none."], "caution": "The crystal's structure or ground state is in some doubt; see the notes after the results.", "structure": {"cell": {"a": 7.919}, "sites": [["Sr", "8c", 0.25, 0.25, 0.25], ["Mn", "4a", 0, 0, 0], ["Zr", "4b", 0.5, 0.5, 0.5], ["O", "24e", 0.2393, 0, 0]], "relaxed_in": "r²SCAN+U (U = 1.7 eV on Mn)", "starting_structure": "a calculated one from the Materials Project"}, "values": {"static_permittivity": null, "electronic_permittivity": 5.9, "ionic_permittivity": null, "refractive_index": 2.43, "principal_refractive_indices": [2.43, 2.43, 2.43], "birefringence": 0.0, "reflectance_below_the_gap": 0.174, "electronic_polarisability_Å3_per_formula_unit": 18.2, "static_permittivity_tensor": null, "electronic_permittivity_tensor": [[5.9, 0, 0], [0, 5.9, 0], [0, 0, 5.9]], "born_charges_e": [{"site": "Sr", "mean": 2.57}, {"site": "Mn", "mean": 4.9}, {"site": "Zr", "mean": 6.72}, {"site": "O", "mean": -2.79, "tensor": [[-5.05, 0, 0], [0, -1.66, 0], [0, 0, -1.66]]}], "infrared_active_frequencies_cm-1": [118, 275, 409, 577], "permittivity_that_each_adds": null, "other_optical_frequencies_cm-1": [-104, 118, 253, 396, 614, 818], "highest_polar_longitudinal_frequency_cm-1": 769}, "ground_state": {"method": "r²SCAN+U", "program": "dft", "energy_above_hull_meV_per_atom": 0, "magnetic_order": "antiferromagnetic"}, "notes_on_the_results": {"notes": ["Perturbation theory here doesn't take r²SCAN+U with spin, so the crystal was relaxed again in PBEsol+U, with a U of 3.9 eV on Mn. These results are for that crystal, and the structure that is given is the one from which it began. The new cell is 1.2% smaller, and its gap on the k-mesh is 1.79 eV.", "The static permittivity is too unsure to count as a result. A vibration at Γ is imaginary, at 104i cm⁻¹, so in PBEsol+U the crystal would distort, unless zero-point motion or heat holds it. The ions' response holds only at a minimum. Moving the atoms along the vibration at 104i cm⁻¹ would lower the space group to I4/m, R-3 or C2/m, or further, depending on how its components are combined. As calculated, the static permittivity would be 32.3.", "The lowest optical vibration's kinetic energy is 100% O, and the highest one's 100% O.", "The structure's symmetry forbids piezoelectricity.", "The remaining notes are on the crystal's structure and ground state.", "In rougher runs, whose k-points may differ, another magnetic order has nearly the lowest one's energy, and a gap in r²SCAN+U that is about 0.5 eV wider."]}, "run_times": {"this_property": ["PBEsol+U single point, 2 runs (20 atoms, spin-polarised): 7 s (36 k-points) and 26 s (150 k-points) on 4 vCPUs (AMD EPYC).", "PBEsol+U relaxation (20 atoms, 36 k-points, spin-polarised, 5 steps): 30 s on 4 vCPUs (AMD EPYC).", "PBEsol+U single point with band energies (20 atoms, 150 k-points, bands at 48 k-points, spin-polarised): 34 s on 16 vCPUs (AMD EPYC).", "PBEsol+U single point with band energies (20 atoms, 150 k-points, bands at 8 k-points, spin-polarised): 27 s on 4 vCPUs (AMD EPYC).", "PBEsol+U DFPT Γ-point phonons, permittivity and Born charges with their ground state (20 atoms, 64 k-points, 240-point k-mesh for the field's response in a reduced basis, spin-polarised): 16 min on 16 vCPUs (AMD EPYC).", "Together these used 4.7 vCPU-hours."]}}